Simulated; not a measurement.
{"formula": "Cu3TaTeSe3", "space_group": "R3m", "property": "spin–orbit splittings at the band edges", "method": {"name": "r²SCAN with spin–orbit coupling", "program": "dft", "known_error": "In our tests on 11 semiconductors with no atom heavier than tellurium, r²SCAN's split-off energies were typically 5% under the measured ones (in Carrier and Wei, arXiv:cond-mat/0403409), while its gaps are usually too narrow, and its spin splittings have had only one test against measurement (Sakano et al., arXiv:1205.3005)."}, "notes": ["The bands, and so the gap, were made self-consistent with spin–orbit coupling, with no atom moved.", "Coordinates of k are in the reciprocal axes of the conventional cell.", "The remaining notes are on the crystal's structure and ground state.", "r²SCAN puts Cu's and Ag's filled d levels too high, so such a compound's gap is typically 0.6 to 1.1 eV too narrow, and can close."], "caution": "Some of these results are doubtful; see the notes after them.", "values": {"r²SCAN_gap_without_the_coupling_eV": 1.58, "r²SCAN_gap_with_the_coupling_eV": 1.5, "valence_top_at": "zone-boundary point k = (0, 1, 0.5)", "conduction_bottom_at": "near k = (0.51, 0, 0.43)", "valence_spin_splitting_meV": 0, "valence_spin_splitting_coefficient_α_eV_Å": 0.09, "conduction_spin_splitting_meV": 32, "conduction_spin_splitting_coefficient_α_eV_Å": 0.37}, "structure": {"cell": {"a": 8.197, "c": 9.766}, "sites": [["Cu", "9b", 0.1654, 0.8346, 0], ["Ta", "3a", 0, 0, 0.1674], ["Te", "3a", 0, 0, 0.4388], ["Se", "9b", 0.1716, 0.8284, 0.7498]], "relaxed_in": "r²SCAN", "starting_structure": "a guess, made by putting other elements into another crystal's structure, and relaxing or resizing it with learned potentials"}, "ground_state": {"method": "r²SCAN", "program": "dft", "energy_above_hull_meV_per_atom": 0, "magnetic_order": "none"}, "notes_on_the_results": {"notes": ["Without the coupling, the valence edge at the zone-boundary point k = (0, 1, 0.5) has three levels within 177 meV. With it, the second pair of levels there lies 127 meV lower than the first, and the third 247 meV lower. The closest fit to one threefold level has a split-off energy of 145 meV, with the reverse of the coupling's sign in p orbitals. That doesn't count as a value, since unrelated levels can fit an energy so far under their spread by chance.", "Without the coupling, the conduction edge isn't a threefold level that lies clear of the other bands, so it gets no split-off energy.", "Spins at the valence edge: the band's two branches lie within 1 meV of each other. Near the zone-boundary point k = (0, 1, 0.5) they part by 2αk, with a linear coefficient α of 0.09 eV Å along [0 0 1] and next to nothing across it. The two branches carry next to no spin.", "Spins at the conduction edge: the band's two branches lie 32 meV apart. The edge lies 0.046 Å⁻¹ from the zone-boundary point k = (0.5, 0, 0.5), where time reversal makes them meet, and 6.1 meV lower than the band there. Near that point they part by 2αk, with a linear coefficient α of 0.37 eV Å roughly along [2 1 −2], 0.26 along [0 1 0], and next to nothing at right angles to both. The spins turn the opposite way to k as k goes round the point, in Dresselhaus's pattern. Their component along any one axis makes up at most 67% of their squared length, with each direction of k weighted by its splitting squared. The points that are equivalent to it, or nearly, have other axes, and over them all the share is 40%. Rashba's pattern makes up 3% of the spins' squared length, with the same weights."]}, "run_times": {"this_property": ["r²SCAN+SOC single point with band energies (8 atoms, 54 k-points, with a search for the band edges over many further k-points): 28 s on 16 vCPUs (AMD EPYC)."]}}